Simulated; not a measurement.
{"series": "Capture at the levels of Ni_La in hexagonal La₂O₃", "what_changes": "the charge", "about": "These values are gathered from the members' own records, and the series may have further members that aren't given here. A pair of members is compared in the methods that have both. The methods disagree on it if two put it in opposite orders, each by more than any stated margin, and it's otherwise too close to tell if one is within that margin. Signs are counted likewise. A percentage is null where the mean size is within the margin. Agreement between methods doesn't show that they're right.", "quantities": [{"quantity": "the level above the valence band, in eV", "methods_and_checks": ["DFT, in supercells of 120 to 224 sites, with the screened hybrid HSE06, r²SCAN with 1/ε∞ of exact exchange (DD-r²SCAN), the middle-range hybrid HISS and plain r²SCAN. Each has its own band edges and its own curves, along the line between the two charges' minima. A small v is a vacancy. HSE06's levels passed their lab check, missing 55 measured ones, mostly in Si, Ge and GaN, by 0.13 eV on average (10% of the gap), while HISS's and r²SCAN's failed it. HSE06's differences within a host missed by 0.14 eV, nearly their own mean size, its only three in oxides were about 0.4 eV too shallow, and no gate oxide or silicon nitride was checked."], "members": [{"member": "(+3/+2)", "note": "Its own record has further notes. It's outside the gap in r²SCAN. The search for starts, in HSE06 or r²SCAN, met a state well under its own lowest Ni_La(+3), at this charge or another, in which the host had rearranged further or another defect had formed. That state wasn't taken as a start. The search for starts, in HSE06 or r²SCAN, met a state well under its own lowest Ni_La(+2), at this charge or another, in which the host had rearranged further or another defect had formed. That state wasn't taken as a start.", "HSE06": 0.5, "DD-r²SCAN": 0.99}, {"member": "(+2/+1)", "note": "Its own record has further notes. The search for starts, in HSE06 or r²SCAN, met a state well under its own lowest Ni_La(+2), at this charge or another, in which the host had rearranged further or another defect had formed. That state wasn't taken as a start. The search for starts, in HSE06 or r²SCAN, met a state well under its own lowest Ni_La(+1), at this charge or another, in which the host had rearranged further or another defect had formed. That state wasn't taken as a start.", "HSE06": 0.65, "DD-r²SCAN": 1.16}, {"member": "(+1/0)", "note": "Its own record has further notes. The search for starts, in HSE06 or r²SCAN, met a state well under its own lowest Ni_La(+1), at this charge or another, in which the host had rearranged further or another defect had formed. That state wasn't taken as a start.", "HSE06": 0.7, "DD-r²SCAN": 1.24, "HISS": 1.26, "r²SCAN": 0.22}, {"member": "(0/-1)", "note": "Its own record has further notes.", "HSE06": 1.66, "DD-r²SCAN": 2.01, "HISS": 1.87, "r²SCAN": 1.4}, {"member": "(-2/-3)", "note": "Its own record has further notes. In Ni_La(-2), Ni has left its site. In Ni_La(-3), Ni has left its site.", "HSE06": 4.48, "DD-r²SCAN": 5.21, "HISS": 5.32, "r²SCAN": 3.4}], "agreement": {"margin": 0.03, "all methods": {"on_each_member's_sign": {"agree": 5, "disagree": 0}, "on_each_pair's_order": {"agree": 10, "disagree": 0}}, "DD-r²SCAN against HSE06": {"on_each_member's_sign": {"agree": 5, "disagree": 0}, "on_each_pair's_order": {"agree": 10, "disagree": 0}, "mean_difference": 0.524, "mean_absolute_difference_as_percent_of_the_mean_size": 32.8, "mean_absolute_difference_in_changes_between_members_as_percent_of_their_mean_size": 9.0}, "HISS against HSE06": {"on_each_member's_sign": {"disagree": 0}, "on_each_pair's_order": {"disagree": 0}, "mean_difference": 0.537, "mean_absolute_difference_as_percent_of_the_mean_size": 23.5, "mean_absolute_difference_in_changes_between_members_as_percent_of_their_mean_size": 16.7}, "r²SCAN against HSE06": {"on_each_member's_sign": {"disagree": 0}, "on_each_pair's_order": {"disagree": 0}, "mean_difference": -0.607, "mean_absolute_difference_as_percent_of_the_mean_size": 26.6, "mean_absolute_difference_in_changes_between_members_as_percent_of_their_mean_size": 21.7}}}, {"quantity": "the mean of the two charges' relaxation energies, in eV", "methods_and_checks": ["DFT, in supercells of 120 to 224 sites, with the screened hybrid HSE06, r²SCAN with 1/ε∞ of exact exchange (DD-r²SCAN), the middle-range hybrid HISS and plain r²SCAN. Each has its own band edges and its own curves, along the line between the two charges' minima. A small v is a vacancy. These missed their lab check: 20 in HSE06, mostly in GaN, were too large by 0.17 eV on average (53% of their mean), as an offset and not a factor, though changes within a host were good to 28%."], "members": [{"member": "(+3/+2)", "note": "Its own record has further notes. HSE06's rests on an extended curve.", "HSE06": 1.02, "DD-r²SCAN": 1.09}, {"member": "(+2/+1)", "note": "Its own record has further notes. HSE06's rests on an extended curve.", "HSE06": 1.14, "DD-r²SCAN": 1.2}, {"member": "(+1/0)", "note": "Its own record has further notes. HSE06's and r²SCAN's rest on an extended curve.", "HSE06": 1.06, "DD-r²SCAN": 1.13, "HISS": 1.2, "r²SCAN": 0.59}, {"member": "(0/-1)", "note": "Its own record has further notes.", "HSE06": 1.33, "DD-r²SCAN": 1.4, "HISS": 1.46, "r²SCAN": 1.1}, {"member": "(-2/-3)", "note": "Its own record has further notes. In Ni_La(-2), Ni has left its site. In Ni_La(-3), Ni has left its site.", "HSE06": 1.39, "DD-r²SCAN": 1.43, "HISS": 1.49, "r²SCAN": 1.23}], "agreement": {"margin": 0.03, "all methods": {"on_each_member's_sign": {"agree": 5, "disagree": 0}, "on_each_pair's_order": {"agree": 9, "disagree": 0}}, "DD-r²SCAN against HSE06": {"on_each_member's_sign": {"agree": 5, "disagree": 0}, "on_each_pair's_order": {"agree": 9, "disagree": 0}, "mean_difference": 0.062, "mean_absolute_difference_as_percent_of_the_mean_size": 5.2, "mean_absolute_difference_in_changes_between_members_as_percent_of_their_mean_size": 6.9}, "HISS against HSE06": {"on_each_member's_sign": {"disagree": 0}, "on_each_pair's_order": {"disagree": 0}, "mean_difference": 0.123, "mean_absolute_difference_as_percent_of_the_mean_size": 9.8, "mean_absolute_difference_in_changes_between_members_as_percent_of_their_mean_size": 12.1}, "r²SCAN against HSE06": {"on_each_member's_sign": {"disagree": 0}, "on_each_pair's_order": {"disagree": 0}, "mean_difference": -0.287, "mean_absolute_difference_as_percent_of_the_mean_size": 22.8, "mean_absolute_difference_in_changes_between_members_as_percent_of_their_mean_size": 93.9}}}, {"quantity": "the classical barrier to capturing an electron, in eV, where the level is in the gap and the curves give one under 2.5", "methods_and_checks": ["DFT, in supercells of 120 to 224 sites, with the screened hybrid HSE06, r²SCAN with 1/ε∞ of exact exchange (DD-r²SCAN), the middle-range hybrid HISS and plain r²SCAN. Each has its own band edges and its own curves, along the line between the two charges' minima. A small v is a vacancy. These missed their lab check: half of 16 in HSE06 were 0.12 to 2.3 eV where the measured activation energy is under 0.09, so a high one doesn't show that the real capture is slow."], "members": [{"member": "(+3/+2)", "note": "Its own record has further notes. HSE06's is over 2.5."}, {"member": "(+2/+1)", "note": "Its own record has further notes. HSE06's is over 2.5."}, {"member": "(+1/0)", "note": "Its own record has further notes. HSE06's is over 2.5."}, {"member": "(0/-1)", "note": "Its own record has further notes. HSE06's, DD-r²SCAN's, HISS's and r²SCAN's rest on an extended curve."}, {"member": "(-2/-3)", "note": "Its own record has further notes. In Ni_La(-2), Ni has left its site. In Ni_La(-3), Ni has left its site.", "r²SCAN": 0.06}]}, {"quantity": "the classical barrier to capturing a hole, in eV, where the level is in the gap and the curves give one under 2.5", "methods_and_checks": ["DFT, in supercells of 120 to 224 sites, with the screened hybrid HSE06, r²SCAN with 1/ε∞ of exact exchange (DD-r²SCAN), the middle-range hybrid HISS and plain r²SCAN. Each has its own band edges and its own curves, along the line between the two charges' minima. A small v is a vacancy. These missed their lab check: half of 16 in HSE06 were 0.12 to 2.3 eV where the measured activation energy is under 0.09, so a high one doesn't show that the real capture is slow."], "members": [{"member": "(+3/+2)", "note": "Its own record has further notes. HSE06's rests on an extended curve.", "HSE06": 0.06, "DD-r²SCAN": 0.0}, {"member": "(+2/+1)", "note": "Its own record has further notes. HSE06's and DD-r²SCAN's rest on an extended curve.", "HSE06": 0.05, "DD-r²SCAN": 0.0}, {"member": "(+1/0)", "note": "Its own record has further notes. HSE06's, DD-r²SCAN's, HISS's and r²SCAN's rest on an extended curve.", "HSE06": 0.02, "DD-r²SCAN": 0.01, "HISS": 0.0, "r²SCAN": 0.05}, {"member": "(0/-1)", "note": "Its own record has further notes. HSE06's, DD-r²SCAN's, HISS's and r²SCAN's rest on an extended curve.", "HSE06": 0.03, "DD-r²SCAN": 0.08, "HISS": 0.03, "r²SCAN": 0.03}, {"member": "(-2/-3)", "note": "Its own record has further notes. In Ni_La(-2), Ni has left its site. In Ni_La(-3), Ni has left its site. HSE06's and r²SCAN's rest on an extended curve."}]}]}